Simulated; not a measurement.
{"series": "on bare α-Al₂O₃(0001): AlL₃ dissociates at its bond to L", "what_changes": "the ligand L", "about": "These values are gathered from the members' own records, and the series may have further members that aren't given here. A pair of members is compared in the methods that have both. The methods disagree on it if two put it in opposite orders, each by more than any stated margin, and it's otherwise too close to tell if one is within that margin. Signs are counted likewise. A percentage is null where the mean size is within the margin. Agreement between methods doesn't show that they're right.", "quantities": [{"quantity": "the adsorption energy, in eV", "methods_and_checks": ["Plane-wave PAW DFT on slabs in VASP 6.6.1, with no zero-point terms. A learned potential proposed the structures, r²SCAN+rVV10 converged them, and any other method is a single point on those. This sort of step missed our check against measurements. Against 2 measured activation energies of water's and methanol's sticking on Si(001), with zero-point terms added, r²SCAN+rVV10 was off by 0.45 eV on average (123% of their mean size), and too low in each. On the same structures the error was 0.27 eV (74%) in HSE06-D3(BJ), 0.33 eV (92%) in rev-vdW-DF2, 0.15 eV (40%) in RPBE. An apparent activation energy of sticking is only a rough measure of the saddle's energy from the gas. No precursor was checked. These checks, and any counts of repeated searches, are from calculations in our DFT code, another code. On our DFT code's structures for 81 cases, VASP's barriers and energies differed from that code's by a mean 0.016 eV in r²SCAN+rVV10 (1.4% of their mean size), by 0.009 eV or less in HSE06-D3(BJ) and RPBE (under 1%), and by 0.031 eV in rev-vdW-DF2 (3%). In the 38 quickest of 64 cases that were repeated whole, r²SCAN+rVV10's values differed by a median 0.013 eV (1%). But three of those searches ended with another path or site, and had values up to fourfold, or 1.5 eV, apart. RPBE has no dispersion term, so can put a state that dispersion binds, as it does a large adsorbed molecule, far too high. The methods' agreement is therefore also counted without it."], "members": [{"member": "Et (monomer)", "r²SCAN+rVV10": -3.02, "HSE06-D3(BJ)": -3.1, "rev-vdW-DF2": -2.64, "RPBE": -0.74}, {"member": "Me (monomer)", "note": "Its own record lists a doubt.", "r²SCAN+rVV10": -4.04, "HSE06-D3(BJ)": -4.0, "rev-vdW-DF2": -3.65, "RPBE": -2.27}], "agreement": {"margin": 0.03, "all methods but RPBE": {"on_each_member's_sign": {"agree": 2, "disagree": 0}, "on_each_pair's_order": {"agree": 1, "disagree": 0}}, "all methods": {"on_each_member's_sign": {"agree": 2, "disagree": 0}, "on_each_pair's_order": {"agree": 1, "disagree": 0}}, "HSE06-D3(BJ) against r²SCAN+rVV10": {"on_each_member's_sign": {"agree": 2, "disagree": 0}, "on_each_pair's_order": {"agree": 1, "disagree": 0}, "mean_difference": -0.02, "mean_absolute_difference_as_percent_of_the_mean_size": 1.7, "mean_absolute_difference_in_changes_between_members_as_percent_of_their_mean_size": 11.8}, "rev-vdW-DF2 against r²SCAN+rVV10": {"on_each_member's_sign": {"agree": 2, "disagree": 0}, "on_each_pair's_order": {"agree": 1, "disagree": 0}, "mean_difference": 0.385, "mean_absolute_difference_as_percent_of_the_mean_size": 10.9, "mean_absolute_difference_in_changes_between_members_as_percent_of_their_mean_size": 1.0}, "RPBE against r²SCAN+rVV10": {"on_each_member's_sign": {"agree": 2, "disagree": 0}, "on_each_pair's_order": {"agree": 1, "disagree": 0}, "mean_difference": 2.03, "mean_absolute_difference_as_percent_of_the_mean_size": 57.4, "mean_absolute_difference_in_changes_between_members_as_percent_of_their_mean_size": 50.0}}}, {"quantity": "the reaction energy, in eV", "methods_and_checks": ["Plane-wave PAW DFT on slabs in VASP 6.6.1, with no zero-point terms. A learned potential proposed the structures, r²SCAN+rVV10 converged them, and any other method is a single point on those. This sort of step missed our check against measurements. Against 2 measured activation energies of water's and methanol's sticking on Si(001), with zero-point terms added, r²SCAN+rVV10 was off by 0.45 eV on average (123% of their mean size), and too low in each. On the same structures the error was 0.27 eV (74%) in HSE06-D3(BJ), 0.33 eV (92%) in rev-vdW-DF2, 0.15 eV (40%) in RPBE. An apparent activation energy of sticking is only a rough measure of the saddle's energy from the gas. No precursor was checked. These checks, and any counts of repeated searches, are from calculations in our DFT code, another code. On our DFT code's structures for 81 cases, VASP's barriers and energies differed from that code's by a mean 0.016 eV in r²SCAN+rVV10 (1.4% of their mean size), by 0.009 eV or less in HSE06-D3(BJ) and RPBE (under 1%), and by 0.031 eV in rev-vdW-DF2 (3%). In the 38 quickest of 64 cases that were repeated whole, r²SCAN+rVV10's values differed by a median 0.013 eV (1%). But three of those searches ended with another path or site, and had values up to fourfold, or 1.5 eV, apart. RPBE has no dispersion term, so can put a state that dispersion binds, as it does a large adsorbed molecule, far too high. The methods' agreement is therefore also counted without it."], "members": [{"member": "Et (monomer)", "r²SCAN+rVV10": -3.69, "HSE06-D3(BJ)": -3.85, "rev-vdW-DF2": -3.36, "RPBE": -1.66}, {"member": "Me (monomer)", "note": "Its own record lists a doubt.", "r²SCAN+rVV10": -4.13, "HSE06-D3(BJ)": -4.13, "rev-vdW-DF2": -3.8, "RPBE": -2.53}], "agreement": {"margin": 0.03, "all methods but RPBE": {"on_each_member's_sign": {"agree": 2, "disagree": 0}, "on_each_pair's_order": {"agree": 1, "disagree": 0}}, "all methods": {"on_each_member's_sign": {"agree": 2, "disagree": 0}, "on_each_pair's_order": {"agree": 1, "disagree": 0}}, "HSE06-D3(BJ) against r²SCAN+rVV10": {"on_each_member's_sign": {"agree": 2, "disagree": 0}, "on_each_pair's_order": {"agree": 1, "disagree": 0}, "mean_difference": -0.08, "mean_absolute_difference_as_percent_of_the_mean_size": 2.0, "mean_absolute_difference_in_changes_between_members_as_percent_of_their_mean_size": 36.4}, "rev-vdW-DF2 against r²SCAN+rVV10": {"on_each_member's_sign": {"agree": 2, "disagree": 0}, "on_each_pair's_order": {"agree": 1, "disagree": 0}, "mean_difference": 0.33, "mean_absolute_difference_as_percent_of_the_mean_size": 8.4, "mean_absolute_difference_in_changes_between_members_as_percent_of_their_mean_size": 0.0}, "RPBE against r²SCAN+rVV10": {"on_each_member's_sign": {"agree": 2, "disagree": 0}, "on_each_pair's_order": {"agree": 1, "disagree": 0}, "mean_difference": 1.82, "mean_absolute_difference_as_percent_of_the_mean_size": 46.4, "mean_absolute_difference_in_changes_between_members_as_percent_of_their_mean_size": 97.7}}}]}